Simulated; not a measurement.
{"formula": "Fe4CoIr5", "space_group": "Pmmm", "property": "Bader charges", "method": {"name": "r²SCAN, with Bader's analysis of the density", "program": "our DFT code", "known_error": "In our tests on over 100 crystals, our DFT code's and VASP's mean charges of an element differed by 0.01 e in the median, and by about 0.3 e at most, in perchlorates, where our DFT code's match a calculation with all the electrons."}, "notes": ["Sites are numbered by element in the order of the structure's list, and are given only where an element's atoms differ by 0.05 e or more.", "A Bader charge is not an oxidation state: in a salt it's usually smaller, and in an alloy it also counts how the atoms share the space.", "Our own script averages the atoms' charges, and gives any maximum of the density on a bond between two like atoms of a non-metal or metalloid to those atoms.", "Electrons between the atoms, as in an electride, count as an atom's unless the density has a maximum there.", "The values leave out spin–orbit coupling.", "The remaining notes are on the crystal's structure and ground state.", "r²SCAN puts the magnetic metals Cr, Fe and Co too low in energy beside many of their compounds, so one that has been made can seem unstable, most of all where that element is among its competing phases.", "r²SCAN can give a metal moments that are too large, or that the real one lacks, and can choose the wrong order."], "structure": {"cell": {"a": 2.786, "b": 3.421, "c": 13.89}, "sites": [["Fe", "2q", 0, 0, 0.1944], ["Fe", "2q", 0, 0, 0.3982], ["Co", "1a", 0, 0, 0], ["Ir", "1h", 0.5, 0.5, 0.5], ["Ir", "2t", 0.5, 0.5, 0.0983], ["Ir", "2t", 0.5, 0.5, 0.2985]], "relaxed_in": "r²SCAN", "starting_structure": "a calculated one from the Alexandria database"}, "values": {"mean_charges_e": {"Fe": 0.79, "Co": 0.51, "Ir": -0.74}, "charges_of_unlike_sites_e": {"Ir1": -0.78, "Ir2": -0.68, "Ir3": -0.77}, "mean_basin_volumes_Å3": {"Fe": 9.4, "Co": 9.6, "Ir": 17.1}}, "ground_state": {"method": "r²SCAN", "program": "our DFT code", "energy_above_hull_meV_per_atom": 28, "magnetic_order": "antiferromagnetic"}, "notes_on_the_results": {"notes": ["The remaining notes are on the crystal's structure and ground state.", "The crystal's relaxation began in space group P4/mmm with 10 atoms in the primitive cell, and didn't keep that symmetry."]}, "run_times": {"this_property": ["Our DFT code, r²SCAN single point with Bader charges (20 atoms, 360 k-points, spin-polarised): 2.3 min on 16 vCPUs (Intel Xeon)."]}}